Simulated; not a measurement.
{"formula": "SrGeOSe2", "space_group": "P2_12_12_1", "property": "infrared spectrum", "method": {"name": "r²SCAN, from the harmonic vibrations at Γ and the Born charges", "program": "dft", "known_error": "In our tests of r²SCAN on 200 measured infrared and Raman lines of 41 crystals, half of the frequencies were within 1.6% and nine in ten within 7%, soft ones worst, but no intensity was compared with a measurement."}, "notes": ["By symmetry, the optical modes are 15A, seen in Raman spectra alone; and 14B1 + 14B2 + 14B3, seen in both Raman and infrared spectra.", "Only a few kinds of bond are examined in naming a mode's motion, so it may also stretch others.", "The lines are at their harmonic, transverse frequencies. Stability away from Γ wasn't calculated. Intensities are areas, averaged over directions and for a mole of the formula as it's written. A relative one has the largest as 100, and is null where symmetry forbids the line. Brackets give the direction of the field that is absorbed. Only the main shares of the kinetic energy are given.", "The remaining notes are on the crystal's structure and ground state.", "The gap in r²SCAN is typically 20 to 30% too narrow, by our tests."], "values": {"infrared_active_lines": 42, "strongest_line_cm-1": 713, "its_intensity_km_per_mol": 467, "total_intensity_km_per_mol": 2094, "highest_polar_longitudinal_frequency_cm-1": 801, "lines": [{"frequency_cm-1": 31, "symmetry": "B2 (∥ b)", "relative_intensity": 1, "raman_active": true, "kinetic_energy": "Sr 52%, Se 46%"}, {"frequency_cm-1": 42, "symmetry": "B1 (∥ c)", "relative_intensity": 0, "raman_active": true, "kinetic_energy": "Sr 42%, Se 40%"}, {"frequency_cm-1": 49, "symmetry": "A", "relative_intensity": null, "raman_active": true, "kinetic_energy": "Se 55%, Ge 33%"}, {"frequency_cm-1": 52, "symmetry": "A", "relative_intensity": null, "raman_active": true, "kinetic_energy": "Se 54%, Sr 45%"}, {"frequency_cm-1": 53, "symmetry": "B3 (∥ a)", "relative_intensity": 0, "raman_active": true, "kinetic_energy": "Se 67%, Sr 23%"}, {"frequency_cm-1": 56, "symmetry": "B1 (∥ c)", "relative_intensity": 0, "raman_active": true, "kinetic_energy": "Sr 44%, Se 42%"}, {"frequency_cm-1": 61, "symmetry": "A", "relative_intensity": null, "raman_active": true, "kinetic_energy": "Se 46%, Sr 39%"}, {"frequency_cm-1": 65, "symmetry": "B2 (∥ b)", "relative_intensity": 0, "raman_active": true, "kinetic_energy": "Se 54%, Sr 36%"}, {"frequency_cm-1": 78, "symmetry": "B2 (∥ b)", "relative_intensity": 2, "raman_active": true, "kinetic_energy": "Se 51%, Ge 32%"}, {"frequency_cm-1": 79, "symmetry": "B3 (∥ a)", "relative_intensity": 3, "raman_active": true, "kinetic_energy": "Se 58%, Sr 23%"}, {"frequency_cm-1": 81, "symmetry": "B1 (∥ c)", "relative_intensity": 1, "raman_active": true, "kinetic_energy": "Se 55%, Sr 25%, Ge 17%"}, {"frequency_cm-1": 91, "symmetry": "B2 (∥ b)", "relative_intensity": 0, "raman_active": true, "kinetic_energy": "Se 66%, Sr 19%"}, {"frequency_cm-1": 93, "symmetry": "B3 (∥ a)", "relative_intensity": 3, "raman_active": true, "kinetic_energy": "Sr 63%, Se 35%"}, {"frequency_cm-1": 93, "symmetry": "B1 (∥ c)", "relative_intensity": 4, "raman_active": true, "kinetic_energy": "Se 80%, Sr 16%"}, {"frequency_cm-1": 93, "symmetry": "A", "relative_intensity": null, "raman_active": true, "kinetic_energy": "Se 67%, Sr 27%"}, {"frequency_cm-1": 97, "symmetry": "B1 (∥ c)", "relative_intensity": 5, "raman_active": true, "kinetic_energy": "Se 55%, Sr 32%"}, {"frequency_cm-1": 100, "symmetry": "A", "relative_intensity": null, "raman_active": true, "kinetic_energy": "Sr 61%, Se 36%"}, {"frequency_cm-1": 104, "symmetry": "B3 (∥ a)", "relative_intensity": 1, "raman_active": true, "kinetic_energy": "Se 58%, Ge 19%, Sr 17%"}, {"frequency_cm-1": 104, "symmetry": "A", "relative_intensity": null, "raman_active": true, "kinetic_energy": "Se 49%, Sr 42%"}, {"frequency_cm-1": 107, "symmetry": "B2 (∥ b)", "relative_intensity": 1, "raman_active": true, "kinetic_energy": "Se 60%, Sr 36%"}, {"frequency_cm-1": 110, "symmetry": "A", "relative_intensity": null, "raman_active": true, "kinetic_energy": "Se 56%, Sr 21%"}, {"frequency_cm-1": 111, "symmetry": "B3 (∥ a)", "relative_intensity": 5, "raman_active": true, "kinetic_energy": "Se 59%, Sr 38%"}, {"frequency_cm-1": 121, "symmetry": "B1 (∥ c)", "relative_intensity": 3, "raman_active": true, "kinetic_energy": "Se 53%, Sr 39%"}, {"frequency_cm-1": 122, "symmetry": "B2 (∥ b)", "relative_intensity": 2, "raman_active": true, "kinetic_energy": "Se 71%, Sr 24%"}, {"frequency_cm-1": 127, "symmetry": "B1 (∥ c)", "relative_intensity": 5, "raman_active": true, "kinetic_energy": "Se 81%"}, {"frequency_cm-1": 130, "symmetry": "B3 (∥ a)", "relative_intensity": 4, "raman_active": true, "kinetic_energy": "Se 78%, Sr 17%"}, {"frequency_cm-1": 131, "symmetry": "A", "relative_intensity": null, "raman_active": true, "kinetic_energy": "Se 55%, Sr 44%"}, {"frequency_cm-1": 137, "symmetry": "B2 (∥ b)", "relative_intensity": 7, "raman_active": true, "kinetic_energy": "Se 69%, Sr 27%"}, {"frequency_cm-1": 139, "symmetry": "B2 (∥ b)", "relative_intensity": 9, "raman_active": true, "kinetic_energy": "Sr 63%, Se 26%"}, {"frequency_cm-1": 140, "symmetry": "B3 (∥ a)", "relative_intensity": 0, "raman_active": true, "kinetic_energy": "Sr 65%, Ge 18%"}, {"frequency_cm-1": 159, "symmetry": "A", "relative_intensity": null, "raman_active": true, "kinetic_energy": "Se 45%, Ge 29%, O 20%"}, {"frequency_cm-1": 159, "symmetry": "B1 (∥ c)", "relative_intensity": 6, "raman_active": true, "kinetic_energy": "Sr 54%, Se 40%"}, {"frequency_cm-1": 160, "symmetry": "B3 (∥ a)", "relative_intensity": 0, "raman_active": true, "kinetic_energy": "Se 45%, Ge 21%, O 17%"}, {"frequency_cm-1": 185, "symmetry": "A", "relative_intensity": null, "raman_active": true, "kinetic_energy": "O 66%, Ge 27%"}, {"frequency_cm-1": 186, "symmetry": "B3 (∥ a)", "relative_intensity": 16, "raman_active": true, "kinetic_energy": "O 60%, Ge 25%"}, {"frequency_cm-1": 190, "symmetry": "B3 (∥ a)", "relative_intensity": 1, "raman_active": true, "kinetic_energy": "Se 72%, Ge 18%"}, {"frequency_cm-1": 193, "symmetry": "A", "relative_intensity": null, "raman_active": true, "kinetic_energy": "Se 78%, Ge 15%"}, {"frequency_cm-1": 250, "symmetry": "B1 (∥ c)", "relative_intensity": 5, "raman_active": true, "kinetic_energy": "Se 68%, Ge 27%"}, {"frequency_cm-1": 251, "symmetry": "B2 (∥ b)", "relative_intensity": 8, "raman_active": true, "kinetic_energy": "Se 60%, Ge 29%"}, {"frequency_cm-1": 254, "symmetry": "B1 (∥ c)", "relative_intensity": 6, "raman_active": true, "kinetic_energy": "Ge 68%, O 20%"}, {"frequency_cm-1": 258, "symmetry": "B2 (∥ b)", "relative_intensity": 1, "raman_active": true, "kinetic_energy": "Ge 65%"}, {"frequency_cm-1": 319, "symmetry": "B1 (∥ c)", "relative_intensity": 2, "raman_active": true, "kinetic_energy": "O 70%, Ge 23%"}, {"frequency_cm-1": 320, "symmetry": "A", "relative_intensity": null, "raman_active": true, "kinetic_energy": "Ge 70%, Se 20%"}, {"frequency_cm-1": 320, "symmetry": "B3 (∥ a)", "relative_intensity": 0, "raman_active": true, "kinetic_energy": "Ge 69%, Se 21%"}, {"frequency_cm-1": 323, "symmetry": "B2 (∥ b)", "relative_intensity": 30, "raman_active": true, "kinetic_energy": "O 59%, Ge 30%"}, {"frequency_cm-1": 328, "symmetry": "A", "relative_intensity": null, "raman_active": true, "kinetic_energy": "Ge 66%, Se 33%"}, {"frequency_cm-1": 333, "symmetry": "B1 (∥ c)", "relative_intensity": 19, "raman_active": true, "kinetic_energy": "Ge 54%, Se 26%, O 19%"}, {"frequency_cm-1": 335, "symmetry": "B2 (∥ b)", "relative_intensity": 0, "raman_active": true, "kinetic_energy": "Ge 47%, O 29%, Se 23%"}, {"frequency_cm-1": 343, "symmetry": "B3 (∥ a)", "relative_intensity": 5, "raman_active": true, "kinetic_energy": "Ge 66%, Se 33%"}, {"frequency_cm-1": 499, "symmetry": "A", "relative_intensity": null, "raman_active": true, "kinetic_energy": "O 90%"}, {"frequency_cm-1": 500, "symmetry": "B3 (∥ a)", "relative_intensity": 0, "raman_active": true, "kinetic_energy": "O 90%"}, {"frequency_cm-1": 524, "symmetry": "B1 (∥ c)", "relative_intensity": 25, "raman_active": true, "kinetic_energy": "O 74%, Ge 26%"}, {"frequency_cm-1": 532, "symmetry": "B2 (∥ b)", "relative_intensity": 52, "raman_active": true, "kinetic_energy": "O 73%, Ge 26%"}, {"frequency_cm-1": 712, "symmetry": "A", "relative_intensity": null, "raman_active": true, "kinetic_energy": "O 90%", "motion": "stretches Ge–O"}, {"frequency_cm-1": 713, "symmetry": "B3 (∥ a)", "relative_intensity": 100, "raman_active": true, "kinetic_energy": "O 91%", "motion": "stretches Ge–O"}, {"frequency_cm-1": 778, "symmetry": "B1 (∥ c)", "relative_intensity": 57, "raman_active": true, "kinetic_energy": "O 93%", "motion": "stretches Ge–O"}, {"frequency_cm-1": 786, "symmetry": "B2 (∥ b)", "relative_intensity": 57, "raman_active": true, "kinetic_energy": "O 93%", "motion": "stretches Ge–O"}]}, "structure": {"cell": {"a": 4.695, "b": 8.38, "c": 12.666}, "sites": [["Sr", "4a", 0.0816, 0.0668, 0.146], ["Ge", "4a", 0.2325, 0.3393, 0.5671], ["O", "4a", 0.0209, 0.82, 0.0384], ["Se", "4a", 0.0777, 0.2502, 0.7297], ["Se", "4a", 0.079, 0.4132, 0.0324]], "relaxed_in": "r²SCAN", "starting_structure": "a calculated one from the Open Quantum Materials Database"}, "ground_state": {"method": "r²SCAN", "program": "dft", "energy_above_hull_meV_per_atom": 0, "magnetic_order": "none"}, "notes_on_the_results": {"notes": ["The Born charges, as means over directions and each element's atoms, are 2.57 for Sr, 3.05 for Ge, −2.43 for O and −1.59 for Se. A line's dipole needn't follow from the mean Born charges, since their principal values run from −3.83 to −1.30 for O and from −2.03 to −1.21 for Se."]}, "run_times": {"this_property": ["r²SCAN DFPT Γ-point phonons, permittivity and Born charges with their ground state (20 atoms, 36 k-points, further k-points of its own for the field's response): 2.5 min on 16 vCPUs (AMD EPYC)."]}}